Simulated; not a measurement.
{"fragment": "F", "formula": "F", "covered_by": "Si*, 24 in the cell, or 15.2 a nm²", "face": "MnP-type RhSi(011)", "about": "Part of a network of reactions for the thermal atomic layer deposition of RhSi on itself. The slab was cut from the crystal at rev-vdW-DF2's lattice (a = 5.570, b = 3.107, c = 6.393 Å), and is 7.0 Å thick, with its lowest 50% of atoms held and Si outermost. In rev-vdW-DF2 it had the lowest surface energy of 38 endings of 9 low-index faces that aren't polar, each in its smallest cell, at chemical potentials midway between those of the film's equilibria with its two neighbouring solids. In rev-vdW-DF2's tests of this slab with Cl, CO and an adatom, a finer k-mesh than the energies' moved an energy of adsorption by up to 0.02 eV (1.2%), and more held layers by 0.05 eV (3.8%), where the percentages are of those energies' mean size. The film is taken to be this form of the crystal, though it may grow in another, or be amorphous.", "method": "Plane-wave PAW DFT in our DFT code. rev-vdW-DF2 made the structures and vibrations, from starts that learned potentials proposed, and r²SCAN+rVV10, optB88-vdW and RPBE are single points on those structures. optB88-vdW is close kin to rev-vdW-DF2, so their agreement shows little. RPBE has no dispersion, so it binds large fragments too weakly, to the slab and to each other. A star marks what is adsorbed. Energies are electronic, with no zero-point energy unless they say so. PET-MAD ran with D3 dispersion. The slab is Rh48Si48, with its lowest 48 atoms held, in a cell of 1.58 nm² by 25 Å, with a dipole correction. Its k-mesh is 2×2 shifted for structures and 2×2 shifted for energies, which are extrapolated from a Gaussian smearing of 0.2 eV. Each energy had a search for lower electronic states. rev-vdW-DF2's also tested for a magnet, and the other methods have spin only where it found one. In a bond or a structure the slab's atoms are marked (s) and the layer's (l), and z is from the slab's highest atom under the layer alone. Atoms count as bonded within 1.22 times the sum of their covalent radii plus 0.1 Å, and hollows of different stacking aren't told apart. Wavenumbers are with the slab held still, so by the reduced mass the stretch of a bond to one of its atoms is too low, by up to about half where that atom is much the lighter. The layer is held still too, so the stretch of a heavy atom's bond to one of its light atoms can be several times too low. The layer serves as the surface. Its atoms stay near their places in the lowest arrangement found in which all touch the slab, and none of the slab's moves by over about 1.8 Å. Each energy is taken against that layer alone. Whatever the equation names is added to the whole layer. Whether such a layer would form, or last at a process's temperature, isn't tested here.", "the_layer_alone_in_rev-vdW-DF2": {"copies_by_their_bonds": {"Si to 2 Rh and 1 Si": 8, "Si to 1 Si": 7, "Si to 1 Rh and 1 Si": 5, "Si to 1 Rh and 2 Si": 4}, "contacts_of_bonding_length_between_copies": {"Si–Si": 34}}, "known_errors": ["Against 9 binding energies of H, O and small molecules on Ru, Rh and Ir, derived from measurements, the mean absolute error was 0.33 eV (29% of the mean size) in rev-vdW-DF2, 0.49 (43%) in r²SCAN+rVV10, 0.33 (29%) in optB88-vdW and 0.29 (25%) in RPBE. In rev-vdW-DF2, all of them were too strong. RPBE's error is mostly that of NH₃ and two alkanes, which it binds too weakly or not at all. In rev-vdW-DF2, 7 differences between them of over 0.2 eV (0.61 on average) were 25% off, and 100% had the right sign. So rev-vdW-DF2 missed our pass mark (0.2 eV and 25%, with differences under 50% off and 85% right in sign). Trends between faces are barely tested. No measured case had a halogen, a precursor or a large ligand, or was on Mo or a compound.", "That check is of clean faces. Among spectators only two values were checked, water's binding among O on Ru and CO's barrier to burning among O on Rh (with 0.44 of a layer, against the measured 0.5), and the mean absolute error was 0.18 eV (20% of the mean size) in rev-vdW-DF2, 0.33 (37%) in r²SCAN+rVV10, 0.18 (21%) in optB88-vdW and 0.27 (30%) in RPBE. These are too few for a pass.", "A lower arrangement may exist. A fragment that is no step's reactant has seldom had such a start.", "Of 161 random states and tops on covered faces, a search twice as long from another seed found one lower by over 0.1 eV for 29 (18%), by 1.12 eV at most, and only a higher one for 25. It found one for 1 of the 2 that had none.", "In 14 random cases with no spin in the narrower cells, VASP's r²SCAN+rVV10 gave the saddles' heights over their two ends within 0.008 eV of this program's on average (1.0% of their mean size), and 0.04 eV at worst."], "search": "The learned potential PET-MAD relaxed 32 starts. Another learned potential relaxed the lowest again, with more starts. DFT relaxed 4 of the proposed structures.", "reaction": "F(g) → F*", "its_energy_eV": {"covered": {"rev-vdW-DF2": -5.48, "r²SCAN+rVV10": -5.41, "optB88-vdW": -5.44, "RPBE": -5.1, "range": "0.38 eV, 7% of their mean size (0.07 eV without RPBE)", "signs": "agree"}, "clean": {"rev-vdW-DF2": -5.49, "r²SCAN+rVV10": -5.41, "optB88-vdW": -5.49, "RPBE": -5.09}}, "rise_from_the_clean_face_eV": {"rev-vdW-DF2": 0.01, "r²SCAN+rVV10": 0.01, "optB88-vdW": 0.05, "RPBE": -0.01, "range": "0.06 eV, of values near zero (0.04 eV without RPBE)", "signs": "too near zero to tell"}, "in_rev-vdW-DF2": {"bonded": "F to 1 Si", "bonded_on_the_clean_face": "F to 1 Si", "bonds_to_the_slab_Å": {"F1–Si(l)": [1.63]}, "bader_charge_e": -0.87, "work_function_eV": {"the_layer_alone": 4.76, "with_it": 4.93}, "structure_Å": "F1 0.00 0.00 3.70; Si(l) 0.36 -0.10 2.11"}, "run_times": ["a search for a fragment's layers with the learned potential PET-MAD (132 atoms): 6,828 s on 16 vCPUs (AMD EPYC).", "anneals by molecular dynamics, and relaxations with a learned potential, and not DFT (120 atoms): 67 s on one shared H100.", "relaxations with a learned potential, and not DFT, 2 runs (120 to 121 atoms): 1 to 8 s each on one shared H100.", "rev-vdW-DF2 relaxation of a slab in our DFT code, 8 runs (120 to 121 atoms): 79 to 512 s each on 16 vCPUs (AMD EPYC, Intel Xeon).", "rev-vdW-DF2 single point on a slab in our DFT code, with a search for lower electronic states, 4 runs (120 to 121 atoms): 62 to 357 s each on 16 vCPUs (AMD EPYC, Intel Xeon).", "a search for a fragment's poses with the learned potential PET-MAD (121 atoms): 128 s on 16 vCPUs (Intel Xeon).", "r²SCAN+rVV10 single point on a slab in our DFT code, with a search for lower electronic states, 2 runs (120 to 121 atoms): 136 to 159 s each on 16 vCPUs (AMD EPYC).", "optB88-vdW single point on a slab in our DFT code, with a search for lower electronic states, 2 runs (120 to 121 atoms): 39 to 45 s each on 16 vCPUs (AMD EPYC).", "RPBE single point on a slab in our DFT code, with a search for lower electronic states, 2 runs (120 to 121 atoms): 42 to 46 s each on 16 vCPUs (Intel Xeon).", "rev-vdW-DF2 force constants of an adsorbate by finite differences in our DFT code (121 atoms): 136 s on 16 vCPUs (AMD EPYC)."]}